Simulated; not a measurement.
{"material": "amorphous SiO₂/largely crystalline HfO₂ with an oxide layer of 75% Y and 25% Ta", "family": "dipole layers between amorphous silica and largely crystalline hafnia", "design": {"dopant": "Y", "codopant": "Ta", "share": 25}, "added_cations_1e14_per_cm2": {"Ta": 1.81, "Y": 5.44}, "method": "Learned potentials made this structure. NEP89 quenched the two films, and PET-MAD relaxed them, and then, with every mass set to 25 u, melted the middle of the stack at 5000 K, held it at 3200 K for 4.5 ps, cooled it to 1400 K in 9 ps and then to 100 K, and relaxed it. r²SCAN at 500 eV (PAW, Γ point, dipole correction) then relaxed it for up to 12 steps, towards 0.12 eV/Å. Atoms tagged 0 stayed where the potentials put them, and those tagged 2 moved as one body. The undoped stacks' and crystalline oxides' values were calculated beforehand in the DFT code, with the same PAW files. A threshold shift is the vacuum step of a blank, which is the same stack with a layer of HfO₂, less this stack's.", "check_against_measurements": "This method missed its check: for six elements, differences between mean shifts were 0.32 V off, where 0.25 was allowed and predicting no change gives 0.44. That supports a large change's direction, and not its size. The other quantities are unchecked. Measured with Y alone, in other stacks: −0.14 V for 0.1 nm of its oxide, and −0.22 V for 0.7 nm (Zheng et al., IEEE Transactions on Electron Devices, 2022).", "limits": "There is no silicon channel, gate metal or fixed charge, and the layer was put at the interface by hand. The potentials have no explicit long-range electrostatics. PET-MAD's energies favour large dipoles more than r²SCAN's do, so it probably exaggerates differences between layers. The slab's free faces can set its gap. The melt's height is fixed by an assumed volume for each oxide, which the added thickness mostly repeats.", "note": "This is one small glass. Its step scatters from glass to glass by 0.6 to 1.2 V, depending on the layer, so only the mean of many is a prediction. A state's shares are as the DFT code divides it among the atoms, and another division would give other shares.", "zero_of_the_shifts": "The blank only adds HfO₂ to HfO₂, which should shift nothing, yet its vacuum step lies 0.26 ± 0.05 V from that of the stack with no layer, for an unknown cause. So the zero of these shifts is unsure by about that much, and those from the blank were mostly more negative than the measured ones. This layer's mean shift is negative from the blank and positive from the stack with no layer, so the calculation doesn't show which way it moves a threshold.", "threshold_shift_of_all_cells_V": {"mean": -0.205, "standard_error": 0.072, "cells": 128, "mean_from_the_stack_with_no_layer": 0.06}, "r2SCAN": {"vacuum_step_hafnia_less_silica_eV": -0.399, "slab_gap_eV": 3.981, "highest_filled_state_shares": {"O": 0.96, "Si": 0.0, "Hf": 0.04, "Ta": 0.0, "Y": 0.0}, "lowest_empty_state_shares": {"O": 0.41, "Si": 0.01, "Hf": 0.38, "Ta": 0.15, "Y": 0.06}, "threshold_shift_V": -1.219, "largest_force_left_eV_per_angstrom": 0.113, "dopants": {"Ta": {"effective_coordination_number": 4.96, "oxygen_bond_angstrom": 1.943, "share_of_its_oxygens_on_Si": 0.18, "share_of_its_oxygens_on_Hf": 0.64}, "Y": {"effective_coordination_number": 5.49, "oxygen_bond_angstrom": 2.282, "share_of_its_oxygens_on_Si": 0.54, "share_of_its_oxygens_on_Hf": 0.46}}, "Si_O_Si_bridges": 42, "oxygens_on_one_Si": 12, "O_O_bonds": 0}, "structure_from_the_learned_potentials": {"cell_angstrom": [10.5, 10.5, 29.0], "elements": "O O O O Si O Si O O O O O Si O O Si Si Si O Si Si O O O Si O Si O O Si O O O Si O O O O O Si Si O O Si O O O O O Si Si O O O O O O Si Si O Si O O O Si Si O O Si O O Si O O Hf Hf O O O O O O O O O Hf Hf O Hf O Hf Hf Hf Hf O O Hf O Hf O O O O O O O O Hf Hf O Hf Hf Hf O O O Hf O O O O O O Hf O Hf O O O O O O Hf Hf O O O Hf O O O O Hf Hf O O Ta Y O O Y O O Y Y O O O O Ta Y O O Y O O", "tags": "1011000011011110101110010000111011011111000100010111010000001110010100101121121211222112121112222122121112122222112222212112111112122121111222121111111111111111111111", "positions_angstrom": [[2.48, 6.944, 10.359], [8.443, 6.073, 7.626], [4.064, 5.503, 12.607], [4.336, 8.628, 9.559], [9.724, 2.888, 8.107], [2.887, 0.908, 7.812], [4.263, 3.494, 6.779], [10.034, 6.24, 5.616], [0.865, 8.986, 9.904], [1.735, 0.076, 12.206], [4.219, 4.968, 6.112], [10.364, 6.568, 9.909], [3.581, 1.758, 9.03], [4.944, 6.081, 10.223], [9.114, 6.057, 12.769], [7.697, 0.242, 5.637], [1.811, 1.592, 11.739], [8.454, 5.959, 5.992], [7.12, 8.64, 15.881], [3.787, 5.906, 14.135], [5.212, 5.137, 11.518], [3.634, 6.554, 7.974], [2.22, 6.694, 5.81], [8.52, 1.331, 12.008], [1.938, 1.7, 6.725], [7.77, 4.581, 5.402], [6.352, 8.117, 5.896], [4.83, 7.526, 5.752], [8.063, 5.758, 10.124], [5.179, 9.933, 10.055], [8.693, 3.759, 11.57], [3.028, 2.708, 6.023], [8.92, 8.802, 8.784], [9.25, 5.754, 9.015], [8.655, 2.882, 6.92], [0.403, 2.318, 11.37], [4.863, 10.224, 11.626], [3.206, 7.376, 14.33], [2.743, 1.861, 10.404], [9.34, 2.338, 11.034], [7.491, 9.409, 8.28], [9.236, 10.458, 5.193], [0.541, 7.594, 7.711], [0.996, 7.502, 10.58], [6.641, 9.567, 5.164], [3.904, 3.24, 8.372], [10.012, 4.357, 8.742], [6.734, 9.7, 9.677], [6.643, 8.289, 7.479], [3.874, 7.066, 9.504], [8.176, 5.273, 11.656], [4.083, 10.295, 14.118], [7.672, 0.173, 7.271], [2.746, 4.904, 14.883], [0.144, 10.117, 7.478], [0.609, 8.67, 5.309], [5.844, 3.1, 6.608], [0.024, 8.908, 8.559], [0.727, 7.261, 6.11], [7.322, 1.73, 5.085], [10.008, 7.341, 13.302], [0.623, 7.724, 12.149], [4.907, 3.67, 17.711], [1.306, 0.767, 5.553], [0.179, 10.134, 5.848], [5.374, 9.883, 13.172], [0.671, 2.4, 7.526], [0.161, 10.314, 14.889], [3.73, 6.478, 6.377], [7.495, 7.1, 5.35], [4.874, 0.843, 9.329], [7.357, 3.101, 5.991], [4.464, 5.343, 20.22], [0.976, 10.442, 18.9], [7.407, 7.067, 23.487], [0.395, 3.462, 19.746], [2.198, 8.073, 19.638], [8.554, 1.817, 23.915], [2.292, 9.259, 16.233], [8.881, 3.568, 22.102], [2.218, 3.289, 19.127], [9.911, 8.814, 20.279], [3.304, 5.314, 23.913], [0.907, 3.564, 21.909], [0.868, 8.816, 23.868], [2.602, 9.994, 19.965], [0.852, 10.48, 16.828], [8.556, 8.815, 23.915], [4.12, 3.538, 19.461], [6.155, 3.569, 21.903], [5.836, 0.202, 19.401], [8.827, 9.598, 15.33], [4.202, 7.097, 19.258], [7.407, 3.567, 23.489], [3.31, 8.821, 23.912], [6.114, 8.818, 23.856], [4.746, 8.819, 22.382], [10.435, 5.296, 20.342], [9.998, 8.818, 22.393], [3.309, 1.818, 23.911], [7.584, 1.44, 19.411], [3.626, 3.567, 22.094], [4.781, 1.804, 20.246], [5.861, 8.394, 13.264], [3.755, 0.123, 18.501], [3.63, 7.068, 22.102], [1.934, 1.569, 16.256], [4.746, 1.819, 22.382], [7.41, 0.066, 23.488], [0.865, 1.819, 23.87], [9.998, 1.818, 22.394], [2.16, 3.566, 23.492], [7.798, 1.925, 17.457], [6.386, 0.652, 13.412], [8.879, 7.07, 22.097], [6.11, 5.318, 23.859], [2.16, 7.067, 23.493], [6.156, 7.066, 21.901], [0.909, 7.07, 21.908], [9.486, 3.663, 18.269], [3.63, 0.07, 22.095], [3.346, 6.415, 17.713], [4.53, 2.472, 15.18], [2.164, 0.067, 23.494], [9.524, 0.951, 17.616], [9.297, 0.094, 19.468], [6.677, 5.598, 12.24], [10.099, 1.761, 20.328], [6.021, 0.891, 17.442], [0.862, 5.322, 23.86], [0.159, 4.782, 15.896], [8.552, 5.32, 23.912], [4.743, 5.317, 22.384], [0.283, 7.132, 19.673], [6.114, 1.82, 23.856], [8.019, 0.979, 15.441], [7.522, 9.48, 19.045], [5.631, 3.928, 15.893], [5.879, 7.336, 18.304], [8.882, 0.067, 22.103], [0.908, 0.066, 21.913], [6.157, 0.066, 21.902], [7.636, 7.883, 17.749], [9.994, 5.32, 22.388], [6.706, 3.295, 13.96], [7.485, 3.683, 16.597], [9.44, 5.275, 17.214], [4.744, 2.225, 12.957], [5.254, 3.566, 11.347], [5.241, 5.697, 14.948], [7.001, 7.008, 14.333], [0.557, 6.266, 17.859], [8.795, 8.386, 13.648], [1.986, 9.239, 13.891], [1.894, 6.657, 16.17], [9.586, 8.957, 17.043], [9.674, 2.743, 14.163], [2.477, 2.47, 12.969], [0.43, 7.368, 14.592], [8.046, 2.001, 13.781], [1.296, 3.142, 14.818], [8.86, 6.61, 18.71], [8.132, 6.264, 16.234], [4.028, 0.601, 16.297], [4.61, 9.044, 20.232], [9.163, 2.072, 9.427]]}, "structure_after_r2SCAN": {"cell_angstrom": [10.5, 10.5, 29.0], "elements": "O O O O Si O Si O O O O O Si O O Si Si Si O Si Si O O O Si O Si O O Si O O O Si O O O O O Si Si O O Si O O O O O Si Si O O O O O O Si Si O Si O O O Si Si O O Si O O Si O O Hf Hf O O O O O O O O O Hf Hf O Hf O Hf Hf Hf Hf O O Hf O Hf O O O O O O O O Hf Hf O Hf Hf Hf O O O Hf O O O O O O Hf O Hf O O O O O O Hf Hf O O O Hf O O O O Hf Hf O O Ta Y O O Y O O Y Y O O O O Ta Y O O Y O O", "tags": "1011000011011110101110010000111011011111000100010111010000001110010100101121121211222112121112222122121112122222112222212112111112122121111222121111111111111111111111", "positions_angstrom": [[2.465, 6.924, 10.367], [8.443, 6.073, 7.626], [4.152, 4.876, 12.553], [4.354, 8.572, 9.56], [9.724, 2.888, 8.107], [2.887, 0.908, 7.812], [4.263, 3.494, 6.779], [10.034, 6.24, 5.616], [0.873, 8.973, 9.895], [1.831, -0.148, 12.151], [4.219, 4.968, 6.112], [10.344, 6.572, 9.885], [3.637, 1.73, 9.004], [4.896, 6.005, 10.245], [9.071, 5.972, 12.725], [7.697, 0.242, 5.637], [1.866, 1.367, 11.687], [8.454, 5.959, 5.992], [7.184, 8.332, 15.88], [3.834, 5.534, 14.008], [5.29, 4.907, 11.374], [3.634, 6.554, 7.974], [2.22, 6.694, 5.81], [8.481, 1.19, 11.862], [1.938, 1.7, 6.725], [7.77, 4.581, 5.402], [6.352, 8.117, 5.896], [4.83, 7.526, 5.752], [8.06, 5.663, 10.106], [5.188, 9.897, 10.011], [8.852, 3.664, 11.531], [3.028, 2.708, 6.023], [8.921, 8.799, 8.773], [9.242, 5.739, 9.009], [8.655, 2.882, 6.92], [0.447, 2.04, 11.272], [4.844, 10.229, 11.565], [3.273, 7.018, 14.015], [2.859, 1.749, 10.412], [9.381, 2.2, 10.983], [7.491, 9.409, 8.28], [9.236, 10.458, 5.193], [0.541, 7.594, 7.711], [0.976, 7.489, 10.57], [6.641, 9.567, 5.164], [3.904, 3.24, 8.372], [10.012, 4.357, 8.742], [6.75, 9.661, 9.688], [6.643, 8.289, 7.479], [3.863, 7.024, 9.516], [8.205, 5.126, 11.618], [4.153, 9.973, 14.084], [7.672, 0.173, 7.271], [2.781, 4.6, 14.805], [0.144, 10.117, 7.478], [0.609, 8.67, 5.309], [5.844, 3.1, 6.608], [0.024, 8.908, 8.559], [0.727, 7.261, 6.11], [7.322, 1.73, 5.085], [10.009, 7.2, 13.309], [0.569, 7.678, 12.127], [5.008, 3.051, 17.507], [1.306, 0.767, 5.553], [0.179, 10.134, 5.848], [5.416, 9.753, 13.064], [0.671, 2.4, 7.526], [0.246, 9.899, 14.9], [3.73, 6.478, 6.377], [7.495, 7.1, 5.35], [4.922, 0.779, 9.214], [7.357, 3.101, 5.991], [4.527, 4.721, 20.0], [1.069, 9.917, 18.726], [7.481, 6.437, 23.252], [0.459, 2.834, 19.534], [2.257, 7.502, 19.412], [8.629, 1.188, 23.679], [2.357, 8.747, 16.091], [8.955, 2.939, 21.866], [2.282, 2.685, 18.9], [9.985, 8.19, 20.057], [3.379, 4.684, 23.677], [0.981, 2.935, 21.674], [0.942, 8.187, 23.632], [2.712, 9.412, 19.748], [1.134, 10.131, 16.713], [8.63, 8.186, 23.68], [4.177, 2.934, 19.247], [6.23, 2.94, 21.667], [5.941, -0.351, 19.197], [8.907, 9.38, 15.555], [4.261, 6.497, 19.079], [7.481, 2.938, 23.253], [3.385, 8.191, 23.676], [6.189, 8.189, 23.621], [4.821, 8.19, 22.146], [10.497, 4.67, 20.105], [10.073, 8.188, 22.157], [3.384, 1.188, 23.675], [7.734, 0.839, 19.245], [3.7, 2.938, 21.858], [4.848, 1.211, 20.03], [5.999, 8.292, 13.031], [3.82, -0.397, 18.25], [3.705, 6.438, 21.866], [2.15, 1.207, 16.115], [4.82, 1.19, 22.146], [7.484, -0.564, 23.253], [0.94, 1.189, 23.634], [10.072, 1.189, 22.158], [2.234, 2.936, 23.256], [7.955, 1.58, 17.388], [6.374, 0.55, 13.325], [8.953, 6.441, 21.861], [6.184, 4.688, 23.624], [2.234, 6.438, 23.257], [6.231, 6.436, 21.665], [0.983, 6.44, 21.672], [9.593, 3.04, 18.02], [3.704, -0.56, 21.859], [3.409, 5.814, 17.543], [4.68, 2.287, 14.948], [2.239, -0.563, 23.258], [9.566, 0.387, 17.272], [9.383, -0.59, 19.161], [6.686, 5.401, 12.172], [10.181, 1.12, 20.075], [6.185, 0.466, 17.308], [0.936, 4.692, 23.625], [0.114, 4.343, 15.664], [8.627, 4.69, 23.676], [4.818, 4.687, 22.148], [0.346, 6.514, 19.448], [6.188, 1.19, 23.62], [8.013, 0.724, 15.342], [7.53, 8.863, 18.955], [5.775, 3.688, 15.76], [5.925, 6.672, 18.089], [8.957, -0.562, 21.867], [0.983, -0.563, 21.677], [6.232, -0.563, 21.667], [7.68, 7.313, 17.633], [10.068, 4.691, 22.152], [6.897, 3.156, 13.906], [7.621, 3.419, 16.574], [9.369, 4.734, 16.974], [4.795, 2.164, 12.707], [5.477, 3.373, 11.02], [5.289, 5.44, 14.831], [7.024, 6.875, 14.214], [0.564, 5.736, 17.629], [8.855, 8.244, 13.768], [2.083, 8.915, 13.794], [1.946, 6.35, 16.071], [9.585, 8.47, 17.226], [9.806, 2.305, 14.029], [2.536, 2.253, 12.895], [0.509, 7.03, 14.51], [8.101, 1.741, 13.695], [1.393, 2.81, 14.741], [8.858, 5.944, 18.523], [8.168, 5.885, 15.993], [4.285, 0.417, 16.144], [4.674, 8.461, 19.977], [9.172, 2.024, 9.375]]}, "run_times": ["melt and quench of 2 cells with the learned potential PET-MAD, 64 runs (166 atoms): 3,038 to 5,411 s each on 4 vCPUs (AMD EPYC).", "r²SCAN relaxation, 128 runs (166 atoms): 117 to 782 s each on 16 vCPUs (AMD EPYC, Intel Xeon).", "HSE06 single point, 4 runs (166 atoms): 373 to 841 s each on 16 vCPUs (AMD EPYC, Intel Xeon)."]}